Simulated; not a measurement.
{"material": "amorphous Si₈₈H₁₂ at 2.167 g/cm³", "family": "covalent amorphous films", "design": {"base": "Si", "second": "H", "second_percent": 12, "third": null, "third_percent": 0, "fourth": null, "fourth_percent": 0, "packing": 95}, "nominal_atomic_percent": {"H": 12.0, "Si": 88.0}, "method": "One cell of this glass, which learned potentials quenched from the melt and DFT then relaxed. One cell's values scatter about the glass's. Springs hindered gas molecules from forming while it was hot, and where there is Si they also hinder any O from bonding to C or H. The density is an input. So fast a quench leaves far more dangling bonds than a real film has, and the composition may really crystallise or unmix. VASP then calculated the cells in r²SCAN+rVV10 at one k-point, without spin. A cell counts as relaxed if no force is over 0.15 eV/Å. A learned potential proposes how the ions follow a strain or a field, and directions in which it slides are pinned. That can leave one cell's modulus a fifth too high. The moduli are Voigt's averages, an upper bound. Neighbours are counted within 0.4 Å of the sum of their covalent radii but not across four-membered rings, and their means are over the atoms other than hydrogen. The mean bond length averages each kind of bond's median, and leaves out bonds to hydrogen. The formation energy is from the elements' crystals and molecules, whose runs had their own cutoff and k-meshes, with no correction. The electrons' responses are plain r²SCAN's. The spectrum is of independent electrons on a finer mesh, with the empty bands raised by HSE06's shift. The index is at 633 nm, from ε∞ in a finite field, with that spectrum's dispersion. A defect's absorption can pull a cell's index below √ε∞.", "check_against_measurements": {"summary": "Against measurements on deposited films, at their measured densities, this method's mean error, and its root-mean-square error in a change, were: Young's modulus 15% high and 31% (9 cases, and 4 with no value); index 31% high and 76% (10 cases, and 7 with no value); dielectric constant κ 4% low and 23% (13 cases, and 1 with no value). Over amorphous materials of all sorts, they were 1% high and 2% for 50 bond lengths, and 1% high and 13% for 53 coordination numbers. The index did no better than predicting no change. No formation energy or thermal conductivity was compared.", "properties": {"Young's modulus": {"bar": "missed, with an error in a change of 31%, against a bar of 22% and 143% for predicting no change", "least_change_taken_as_resolved": "37%"}, "dielectric constant κ": {"bar": "missed, with an error in a change of 23%, against a bar of 15% and 40% for predicting no change", "least_change_taken_as_resolved": "27%"}, "mean bond length": {"bar": "missed, with an error in a change of 2.7% among films, against a bar of 2% and 22% for predicting no change", "least_change_taken_as_resolved": "4%"}, "mean coordination number": {"bar": "missed, with an error in a change of 13% (15% among films), against a bar of 10% and 69% for predicting no change", "least_change_taken_as_resolved": "17%"}}, "failed": {"refractive index": "an error in a change of 76%, against a bar of 3.5% and 18% for predicting no change"}}, "atoms_in_the_cell": {"H": 12, "Si": 93}, "density_g_per_cm3": 2.167, "youngs_modulus_gpa": 94.536, "mean_coordination": 4.0, "mean_bond_length_angstrom": 2.363, "formation_energy_ev_per_atom": 0.25, "pressure_gpa": -0.586, "bulk_modulus_gpa": 63.309, "shear_modulus_gpa": 37.78, "failures": [], "structure_from_the_learned_potential": {"cubic_cell_side_angstrom": 12.622, "positions_angstrom": {"H": [[11.566, 6.589, 8.205], [1.562, 6.953, 8.666], [2.316, 8.675, 3.118], [2.675, 6.43, 3.248], [11.555, 8.064, 6.644], [0.93, 8.455, 5.384], [3.108, 5.777, 5.217], [1.86, 9.788, 6.825], [6.183, 6.204, 3.549], [4.18, 8.239, 4.293], [4.27, 1.757, 4.588], [4.781, 8.778, 1.564]], "Si": [[3.584, 4.452, 5.705], [3.606, 12.381, 6.063], [3.089, 10.437, 7.358], [9.234, 1.81, 12.198], [8.692, 9.696, 7.057], [9.287, 2.116, 8.279], [7.032, 7.355, 3.995], [12.361, 0.191, 6.968], [3.155, 3.44, 9.289], [10.147, 9.567, 8.974], [7.328, 3.23, 12.366], [6.656, 10.787, 7.784], [9.883, 6.417, 12.351], [0.922, 12.188, 12.527], [11.905, 3.693, 10.889], [10.914, 2.033, 6.432], [9.296, 10.906, 5.146], [9.465, 9.829, 3.104], [5.896, 12.62, 0.754], [10.173, 2.46, 4.051], [5.486, 7.148, 10.194], [9.265, 6.533, 4.298], [12.084, 0.349, 9.316], [1.85, 1.413, 11.363], [1.273, 7.352, 10.076], [0.547, 11.341, 3.522], [3.842, 6.223, 0.224], [6.763, 3.296, 3.804], [2.461, 0.116, 3.918], [7.436, 4.293, 1.844], [5.641, 3.505, 9.066], [2.083, 1.083, 7.242], [6.059, 0.147, 6.553], [7.358, 12.228, 4.662], [2.715, 11.143, 9.599], [5.527, 1.161, 9.918], [8.824, 5.708, 10.425], [10.939, 8.094, 3.549], [0.757, 5.462, 11.385], [5.407, 1.897, 12.142], [6.611, 5.002, 10.77], [12.273, 8.141, 1.556], [9.106, 5.687, 6.436], [3.419, 7.801, 11.134], [1.721, 3.075, 5.991], [9.112, 11.249, 10.268], [2.906, 3.337, 2.32], [6.145, 5.721, 0.48], [10.995, 8.511, 12.201], [2.463, 5.613, 2.026], [2.957, 4.556, 11.401], [9.311, 10.117, 12.267], [7.145, 8.642, 11.144], [12.18, 9.063, 10.228], [11.054, 5.279, 7.709], [6.802, 11.672, 9.954], [1.394, 9.52, 2.309], [7.77, 8.56, 2.182], [7.934, 7.478, 7.403], [5.03, 9.213, 7.096], [5.95, 9.725, 1.541], [9.524, 4.616, 3.01], [7.06, 2.233, 7.484], [5.696, 10.879, 3.558], [8.119, 1.434, 3.454], [1.37, 2.237, 3.701], [12.503, 3.533, 7.301], [5.388, 4.919, 7.116], [0.628, 2.448, 9.488], [3.686, 10.095, 11.482], [10.08, 4.076, 9.423], [8.681, 7.864, 9.546], [9.841, 11.427, 1.465], [7.326, 4.099, 5.985], [5.897, 10.627, 11.924], [8.199, 0.484, 1.307], [11.915, 1.918, 2.493], [12.025, 12.349, 1.735], [3.265, 2.666, 0.088], [10.931, 5.008, 1.246], [11.73, 11.108, 5.438], [2.642, 10.865, 0.822], [9.911, 0.765, 10.108], [5.407, 8.91, 4.825], [12.109, 8.79, 5.472], [7.824, 7.307, 0.297], [4.104, 12.045, 2.312], [4.493, 3.117, 3.997], [3.208, 0.842, 9.486], [0.511, 11.197, 10.437], [5.667, 7.124, 7.88], [0.402, 6.011, 1.04], [11.181, 2.899, 0.383]]}}, "structure_relaxed_by_dft": {"cubic_cell_side_angstrom": 12.622, "positions_angstrom": {"H": [[11.575, 6.568, 8.303], [1.591, 6.947, 8.637], [2.357, 8.674, 3.085], [2.644, 6.39, 3.271], [11.508, 8.059, 6.641], [0.924, 8.417, 5.398], [3.18, 5.78, 5.179], [1.827, 9.775, 6.87], [6.223, 6.214, 3.604], [4.196, 8.226, 4.256], [4.27, 1.723, 4.604], [4.723, 8.635, 1.709]], "Si": [[3.603, 4.444, 5.692], [3.606, 12.335, 6.031], [3.067, 10.431, 7.377], [9.242, 1.84, 12.21], [8.711, 9.672, 7.049], [9.255, 2.093, 8.284], [7.06, 7.393, 4.013], [12.341, 0.171, 6.973], [3.318, 3.577, 9.254], [10.16, 9.575, 8.979], [7.316, 3.236, 12.38], [6.662, 10.753, 7.756], [9.906, 6.465, 12.335], [0.914, 12.226, 12.496], [11.843, 3.68, 10.921], [10.907, 2.04, 6.447], [9.293, 10.882, 5.145], [9.481, 9.848, 3.092], [5.915, 12.606, 0.714], [10.181, 2.481, 4.059], [5.461, 7.169, 10.189], [9.274, 6.548, 4.318], [11.985, 0.268, 9.316], [1.887, 1.445, 11.312], [1.274, 7.32, 10.053], [0.543, 11.33, 3.52], [3.858, 6.228, 0.236], [6.764, 3.263, 3.848], [2.437, 0.119, 3.922], [7.381, 4.275, 1.879], [5.704, 3.652, 9.12], [2.07, 1.062, 7.169], [6.055, 0.097, 6.514], [7.379, 12.203, 4.626], [2.743, 11.222, 9.607], [5.583, 1.128, 9.745], [8.848, 5.748, 10.426], [10.953, 8.095, 3.529], [0.749, 5.431, 11.362], [5.446, 1.852, 12.034], [6.636, 5.085, 10.843], [12.302, 8.147, 1.535], [9.132, 5.662, 6.459], [3.4, 7.81, 11.147], [1.721, 3.089, 5.975], [9.08, 11.222, 10.292], [2.941, 3.315, 2.292], [6.172, 5.787, 0.556], [11.026, 8.548, 12.196], [2.476, 5.597, 2.024], [2.973, 4.586, 11.387], [9.296, 10.121, 12.314], [7.114, 8.638, 11.132], [12.21, 9.051, 10.204], [11.071, 5.262, 7.779], [6.794, 11.604, 9.939], [1.416, 9.528, 2.302], [7.744, 8.622, 2.182], [7.949, 7.47, 7.404], [5.013, 9.208, 7.086], [5.83, 9.643, 1.541], [9.497, 4.644, 2.995], [7.006, 2.161, 7.525], [5.676, 10.901, 3.536], [8.142, 1.432, 3.462], [1.372, 2.254, 3.687], [12.539, 3.518, 7.366], [5.394, 4.931, 7.116], [0.459, 2.349, 9.531], [3.67, 10.118, 11.48], [10.02, 4.051, 9.45], [8.673, 7.888, 9.553], [9.871, 11.462, 1.466], [7.329, 4.063, 6.036], [5.883, 10.603, 11.965], [8.209, 0.504, 1.305], [11.925, 1.938, 2.51], [12.037, 12.364, 1.733], [3.318, 2.665, 0.038], [10.921, 5.037, 1.24], [11.717, 11.096, 5.424], [2.632, 10.897, 0.805], [9.84, 0.741, 10.118], [5.394, 8.937, 4.808], [12.1, 8.771, 5.472], [7.851, 7.364, 0.303], [4.087, 12.092, 2.298], [4.494, 3.081, 4.004], [3.196, 0.952, 9.367], [0.522, 11.189, 10.424], [5.67, 7.135, 7.876], [0.416, 5.998, 1.016], [11.178, 2.913, 0.427]]}}, "run_times": ["melt and quenches on learned NEPs in LAMMPS, and an anneal on PET-MAD-S 1.6, 6 runs (105 to 112 atoms): 2,306 to 4,956 s each on 4 vCPUs (AMD EPYC, Intel Xeon).", "r²SCAN+rVV10 relaxation in VASP, 6 runs (105 to 112 atoms): 217 to 329 s each on 16 vCPUs (AMD EPYC, Intel Xeon).", "r²SCAN response to a field in VASP, 4 runs (106 to 112 atoms): 595 to 1,428 s each on 16 vCPUs (AMD EPYC, Intel Xeon).", "r²SCAN+rVV10 force constants in VASP, 4 runs (106 to 112 atoms): 330 to 478 s each on 16 vCPUs (AMD EPYC, Intel Xeon).", "r²SCAN+rVV10 elastic constants in VASP, 6 runs (105 to 112 atoms): 409 to 830 s each on 16 vCPUs (AMD EPYC, Intel Xeon).", "HSE06 levels in VASP, 4 runs (106 to 112 atoms): 54 to 175 s each on 16 vCPUs (AMD EPYC, Intel Xeon).", "r²SCAN optical spectrum in VASP, 4 runs (106 to 112 atoms): 229 to 437 s each on 16 vCPUs (AMD EPYC, Intel Xeon)."]}